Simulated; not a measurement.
{"material": "amorphous SiO₂/largely crystalline HfO₂ with an oxide layer of 50% Ca and 50% Sr", "family": "dipole layers between amorphous silica and largely crystalline hafnia", "design": {"dopant": "Sr", "codopant": "Ca", "share": 50}, "added_cations_1e14_per_cm2": {"Ca": 3.63, "Sr": 3.63}, "method": "Learned potentials made this structure. NEP89 quenched the two films, and PET-MAD relaxed them, and then, with every mass set to 25 u, melted the middle of the stack at 5000 K, held it at 3200 K for 4.5 ps, cooled it to 1400 K in 9 ps and then to 100 K, and relaxed it. r²SCAN at 500 eV (PAW, Γ point, dipole correction) then relaxed it for up to 12 steps, towards 0.12 eV/Å. Atoms tagged 0 stayed where the potentials put them, and those tagged 2 moved as one body. The undoped stacks' and crystalline oxides' values were calculated beforehand in the DFT code, with the same PAW files. A threshold shift is the vacuum step of a blank, which is the same stack with a layer of HfO₂, less this stack's.", "check_against_measurements": "This method missed its check: for six elements, differences between mean shifts were 0.32 V off, where 0.25 was allowed and predicting no change gives 0.44. That supports a large change's direction, and not its size. The other quantities are unchecked. No measured shift was compared for Ca. Measured with Sr alone, in other stacks: the most negative of five caps of unknown dose (Kirsch et al., Applied Physics Letters, 2008), whose shifts were 0.25 to 0.6 V in size (Sivasubramani et al., VLSI Symposium 2007).", "limits": "There is no silicon channel, gate metal or fixed charge, and the layer was put at the interface by hand. The potentials have no explicit long-range electrostatics. PET-MAD's energies favour large dipoles more than r²SCAN's do, so it probably exaggerates differences between layers. The slab's free faces can set its gap. The melt's height is fixed by an assumed volume for each oxide, which the added thickness mostly repeats.", "note": "This is one small glass. Its step scatters from glass to glass by 0.6 to 1.2 V, depending on the layer, so only the mean of many is a prediction. A state's shares are as the DFT code divides it among the atoms, and another division would give other shares.", "zero_of_the_shifts": "The blank only adds HfO₂ to HfO₂, which should shift nothing, yet its vacuum step lies 0.26 ± 0.05 V from that of the stack with no layer, for an unknown cause. So the zero of these shifts is unsure by about that much, and those from the blank were mostly more negative than the measured ones.", "threshold_shift_of_all_cells_V": {"mean": -1.178, "standard_error": 0.075, "cells": 127, "mean_from_the_stack_with_no_layer": -0.917}, "r2SCAN": {"vacuum_step_hafnia_less_silica_eV": 0.55, "slab_gap_eV": 3.547, "highest_filled_state_shares": {"Si": 0.0, "O": 0.95, "Hf": 0.04, "Sr": 0.0, "Ca": 0.0}, "lowest_empty_state_shares": {"Si": 0.24, "O": 0.65, "Hf": 0.02, "Sr": 0.03, "Ca": 0.05}, "threshold_shift_V": -1.798, "largest_force_left_eV_per_angstrom": 0.097, "dopants": {"Ca": {"effective_coordination_number": 4.35, "oxygen_bond_angstrom": 2.322, "share_of_its_oxygens_on_Si": 0.56, "share_of_its_oxygens_on_Hf": 0.62}, "Sr": {"effective_coordination_number": 5.64, "oxygen_bond_angstrom": 2.527, "share_of_its_oxygens_on_Si": 0.36, "share_of_its_oxygens_on_Hf": 0.68}}, "Si_O_Si_bridges": 42, "oxygens_on_one_Si": 12, "O_O_bonds": 0}, "structure_from_the_learned_potentials": {"cell_angstrom": [10.5, 10.5, 29.0], "elements": "Si O O O O O O Si O Si O O Si O Si Si O O O O O O O Si O Si Si Si O Si O O Si O Si O O O Si Si O O O O O O Si Si O O O O O O Si Si O O O O O Si Si O O O O Si O Si O Si Hf O O Hf O O Hf Hf Hf O O Hf O O Hf O O O O O O Hf Hf O O Hf O O O O O O O O Hf O O Hf O O Hf Hf O O Hf O O O O O O Hf O Hf O O O Hf O O O Hf Hf Hf Hf O O O O O Hf Hf Sr O Ca Sr O Sr O O Sr O O Ca O Ca Ca O", "tags": "1110101010101110100110010101011000111110100101100001110011010011010000012111122211122211212122121112111211122212212212112221211112122121212122221111111111111111", "positions_angstrom": [[5.839, 6.635, 12.542], [9.061, 8.044, 12.103], [7.012, 7.273, 13.498], [4.388, 4.452, 6.182], [2.365, 6.93, 11.724], [7.135, 4.186, 6.115], [9.365, 5.951, 13.784], [8.097, 5.47, 6.491], [7.291, 2.336, 12.118], [2.338, 1.19, 5.927], [6.354, 1.145, 9.939], [5.652, 2.505, 7.56], [5.386, 7.006, 9.675], [3.87, 6.377, 9.637], [8.702, 7.414, 13.553], [0.326, 8.301, 8.552], [0.36, 9.972, 11.528], [5.387, 7.601, 8.16], [7.51, 8.94, 7.093], [5.124, 3.306, 11.029], [5.477, 9.16, 15.265], [2.685, 3.723, 7.895], [7.8, 0.941, 7.684], [1.196, 4.068, 10.584], [9.202, 10.196, 5.538], [6.613, 3.685, 11.509], [0.176, 9.542, 5.869], [3.002, 7.382, 13.201], [9.549, 5.746, 5.79], [3.69, 2.596, 11.178], [9.049, 8.389, 14.768], [5.148, 8.707, 5.898], [6.307, 1.23, 8.332], [0.181, 9.492, 7.484], [2.359, 6.714, 10.11], [4.462, 6.591, 13.444], [6.949, 6.514, 9.88], [3.471, 1.484, 12.27], [7.365, 5.137, 9.178], [5.132, 10.328, 6.154], [0.153, 4.247, 11.774], [1.743, 5.409, 5.954], [5.978, 4.854, 8.396], [1.363, 5.489, 9.798], [0.517, 6.892, 7.762], [3.361, 1.812, 9.718], [4.256, 9.142, 16.284], [0.481, 6.482, 6.188], [0.49, 7.967, 5.402], [2.345, 2.781, 5.469], [3.814, 0.568, 5.609], [5.364, 7.566, 11.258], [1.779, 8.134, 9.44], [7.532, 4.076, 16.275], [2.765, 4.144, 6.324], [6.256, 7.944, 6.83], [7.633, 4.011, 10.275], [6.111, 0.066, 12.525], [8.501, 5.274, 8.066], [6.379, 5.092, 12.325], [6.557, 0.323, 5.492], [7.849, 10.387, 6.422], [7.002, 0.816, 11.435], [9.654, 8.526, 9.631], [1.267, 0.123, 5.297], [0.981, 2.816, 9.548], [5.297, 0.058, 7.78], [2.272, 2.344, 8.64], [1.971, 1.234, 7.51], [5.749, 4.013, 7.006], [7.004, 6.656, 6.211], [9.515, 9.284, 11.118], [9.969, 2.218, 23.268], [4.384, 5.643, 18.16], [6.766, 4.01, 19.927], [0.555, 5.692, 19.532], [9.72, 3.983, 19.836], [3.571, 3.966, 23.694], [2.128, 7.465, 22.172], [4.719, 5.715, 23.26], [0.648, 5.216, 13.462], [4.672, 2.122, 17.89], [3.425, 0.042, 16.123], [9.967, 5.717, 23.276], [5.969, 5.716, 21.675], [6.011, 0.465, 23.642], [0.504, 2.297, 19.428], [1.786, 4.017, 19.93], [8.819, 7.468, 23.703], [3.443, 7.718, 16.266], [8.822, 0.474, 23.702], [1.96, 0.45, 20.04], [8.82, 3.966, 23.698], [4.718, 9.212, 23.266], [0.54, 9.26, 19.54], [0.718, 9.21, 21.691], [4.798, 3.774, 15.56], [8.374, 4.101, 18.31], [10.013, 0.496, 19.483], [0.762, 3.968, 23.641], [7.17, 7.469, 20.092], [7.2, 8.965, 18.025], [9.889, 7.489, 19.948], [3.246, 9.214, 21.878], [7.126, 0.433, 20.027], [2.011, 9.188, 18.108], [3.197, 7.389, 18.424], [8.498, 2.218, 21.879], [0.762, 0.467, 23.641], [7.384, 7.467, 22.169], [9.936, 8.776, 17.735], [3.57, 7.465, 23.693], [9.97, 9.216, 23.278], [5.805, 5.889, 19.572], [8.497, 9.219, 21.892], [3.243, 5.716, 21.877], [6.148, 2.618, 16.361], [0.725, 2.216, 21.685], [4.61, 0.394, 19.761], [4.579, 9.184, 17.906], [0.717, 5.72, 21.689], [3.249, 2.214, 21.884], [6.012, 3.972, 23.641], [5.892, 1.981, 19.6], [3.571, 0.463, 23.697], [5.904, 9.226, 19.55], [9.604, 5.764, 17.957], [3.138, 8.959, 13.212], [1.675, 6.158, 17.81], [7.385, 0.468, 22.174], [1.924, 7.393, 20.053], [8.496, 5.718, 21.888], [6.01, 7.462, 23.637], [8.536, 7.476, 18.474], [7.382, 3.968, 22.169], [3.148, 0.51, 18.298], [4.718, 2.215, 23.273], [9.758, 2.733, 17.601], [5.972, 2.222, 21.69], [7.097, 5.949, 18.05], [0.761, 7.468, 23.65], [5.972, 9.211, 21.684], [2.133, 3.965, 22.168], [2.134, 0.464, 22.17], [8.591, 0.369, 17.618], [7.393, 1.342, 15.432], [4.266, 0.26, 13.902], [2.76, 3.973, 16.974], [2.642, 3.83, 11.317], [5.684, 5.998, 15.897], [0.75, 3.952, 14.834], [1.864, 6.705, 14.165], [2.543, 10.03, 11.073], [8.313, 10.41, 11.133], [4.652, 7.567, 19.865], [7.324, 9.86, 14.353], [1.84, 1.964, 17.932], [9.295, 3.029, 15.405], [0.876, 7.818, 16.227], [7.205, 2.304, 18.131]]}, "structure_after_r2SCAN": {"cell_angstrom": [10.5, 10.5, 29.0], "elements": "Si O O O O O O Si O Si O O Si O Si Si O O O O O O O Si O Si Si Si O Si O O Si O Si O O O Si Si O O O O O O Si Si O O O O O O Si Si O O O O O Si Si O O O O Si O Si O Si Hf O O Hf O O Hf Hf Hf O O Hf O O Hf O O O O O O Hf Hf O O Hf O O O O O O O O Hf O O Hf O O Hf Hf O O Hf O O O O O O Hf O Hf O O O Hf O O O Hf Hf Hf Hf O O O O O Hf Hf Sr O Ca Sr O Sr O O Sr O O Ca O Ca Ca O", "tags": "1110101010101110100110010101011000111110100101100001110011010011010000012111122211122211212122121112111211122212212212112221211112122121212122221111111111111111", "positions_angstrom": [[5.798, 6.685, 12.527], [9.064, 8.146, 12.084], [6.961, 7.384, 13.436], [4.388, 4.452, 6.182], [2.471, 7.162, 11.634], [7.135, 4.186, 6.115], [9.254, 6.021, 13.704], [8.097, 5.47, 6.491], [7.255, 2.37, 12.125], [2.338, 1.19, 5.927], [6.355, 1.146, 9.94], [5.652, 2.505, 7.56], [5.367, 6.991, 9.663], [3.861, 6.341, 9.582], [8.644, 7.506, 13.508], [0.326, 8.301, 8.552], [0.427, 10.002, 11.424], [5.387, 7.601, 8.16], [7.51, 8.94, 7.093], [5.143, 3.355, 10.948], [5.252, 9.111, 15.311], [2.685, 3.723, 7.895], [7.8, 0.941, 7.684], [1.211, 4.07, 10.611], [9.202, 10.196, 5.538], [6.605, 3.725, 11.506], [0.176, 9.542, 5.869], [2.962, 7.444, 13.195], [9.549, 5.746, 5.79], [3.733, 2.608, 11.128], [8.982, 8.46, 14.747], [5.148, 8.707, 5.898], [6.307, 1.23, 8.332], [0.181, 9.492, 7.484], [2.372, 6.751, 10.082], [4.424, 6.655, 13.422], [6.938, 6.525, 9.866], [3.565, 1.486, 12.214], [7.367, 5.148, 9.184], [5.132, 10.328, 6.154], [0.173, 4.187, 11.81], [1.743, 5.409, 5.954], [5.978, 4.854, 8.396], [1.345, 5.528, 9.876], [0.517, 6.892, 7.762], [3.39, 1.819, 9.68], [3.978, 9.262, 16.272], [0.481, 6.482, 6.188], [0.49, 7.967, 5.402], [2.345, 2.781, 5.469], [3.814, 0.568, 5.609], [5.329, 7.586, 11.214], [1.801, 8.152, 9.368], [7.233, 4.241, 16.233], [2.765, 4.144, 6.324], [6.256, 7.944, 6.83], [7.652, 4.041, 10.289], [6.178, 0.042, 12.538], [8.501, 5.274, 8.066], [6.345, 5.138, 12.312], [6.557, 0.323, 5.492], [7.849, 10.387, 6.422], [7.03, 0.831, 11.446], [9.652, 8.527, 9.62], [1.267, 0.123, 5.297], [0.992, 2.838, 9.545], [5.297, 0.058, 7.78], [2.272, 2.344, 8.64], [1.971, 1.234, 7.51], [5.749, 4.013, 7.006], [7.004, 6.656, 6.211], [9.545, 9.349, 11.081], [9.651, 2.45, 23.252], [4.071, 5.864, 18.162], [6.472, 4.243, 19.917], [0.232, 5.911, 19.522], [9.411, 4.206, 19.811], [3.253, 4.199, 23.678], [1.811, 7.697, 22.156], [4.402, 5.947, 23.244], [0.514, 5.204, 13.504], [4.313, 2.374, 17.886], [3.282, 0.224, 16.059], [9.649, 5.949, 23.26], [5.651, 5.948, 21.66], [5.693, 0.697, 23.626], [0.206, 2.509, 19.419], [1.489, 4.24, 19.891], [8.502, 7.7, 23.687], [3.07, 7.905, 16.242], [8.505, 0.706, 23.686], [1.665, 0.676, 20.006], [8.502, 4.198, 23.682], [4.4, 9.444, 23.25], [0.241, 9.483, 19.531], [0.401, 9.442, 21.675], [4.475, 4.003, 15.543], [8.048, 4.32, 18.305], [9.713, 0.719, 19.525], [0.444, 4.201, 23.625], [6.857, 7.688, 20.067], [6.875, 9.174, 18.003], [9.572, 7.714, 19.93], [2.929, 9.446, 21.862], [6.797, 0.668, 19.99], [1.693, 9.414, 18.061], [2.887, 7.595, 18.434], [8.18, 2.45, 21.863], [0.445, 0.699, 23.625], [7.066, 7.699, 22.153], [9.612, 9.023, 17.73], [3.253, 7.697, 23.677], [9.652, 9.448, 23.262], [5.497, 6.114, 19.57], [8.179, 9.451, 21.876], [2.925, 5.948, 21.861], [5.788, 2.823, 16.355], [0.408, 2.448, 21.669], [4.294, 0.593, 19.705], [4.262, 9.311, 17.893], [0.399, 5.952, 21.673], [2.932, 2.446, 21.868], [5.694, 4.204, 23.625], [5.548, 2.208, 19.597], [3.254, 0.695, 23.681], [5.58, 9.435, 19.538], [9.282, 5.982, 17.938], [3.089, 9.022, 13.297], [1.348, 6.378, 17.806], [7.067, 0.7, 22.158], [1.607, 7.636, 20.033], [8.178, 5.95, 21.872], [5.693, 7.694, 23.621], [8.226, 7.694, 18.465], [7.064, 4.2, 22.153], [2.833, 0.723, 18.255], [4.4, 2.447, 23.257], [9.422, 2.909, 17.618], [5.654, 2.454, 21.674], [6.78, 6.16, 18.027], [0.443, 7.7, 23.634], [5.654, 9.443, 21.668], [1.815, 4.197, 22.152], [1.816, 0.696, 22.154], [8.232, 0.615, 17.753], [6.919, 1.446, 15.424], [4.272, 0.356, 13.932], [2.46, 4.186, 17.025], [2.676, 3.827, 11.288], [5.399, 6.203, 15.919], [0.497, 4.004, 14.921], [1.81, 6.656, 14.04], [2.637, 9.965, 11.092], [8.376, 10.506, 11.074], [4.335, 7.782, 19.88], [7.151, 9.859, 14.542], [1.508, 2.149, 17.892], [8.99, 3.145, 15.443], [0.567, 8.04, 16.27], [6.842, 2.551, 18.116]]}, "run_times": ["melt and quench of 2 cells with the learned potential PET-MAD, 64 runs (160 atoms): 1,929 to 5,325 s each on 4 vCPUs (AMD EPYC, Intel Xeon).", "r²SCAN relaxation, 127 runs (160 atoms): 106 to 887 s each on 16 vCPUs (AMD EPYC, Intel Xeon).", "HSE06 single point, 4 runs (160 atoms): 398 to 723 s each on 16 vCPUs (AMD EPYC, Intel Xeon)."]}